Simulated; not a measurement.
{"title": "HCl breaking the Si–Ge dimer bond of (*Ge)(*GeH)(*Si)SiH, on Si₀.₅Ge₀.₅(100)-(2×1), with one H on each dimer atom, at site 2", "sort": "cleavage of a dimer bond", "process": "chemical etching, by neutral molecules or atoms in a vacuum, with no ions, light or solvent", "equation": "(*Ge)(*GeH)(*Si)SiH + HCl(g) → (*Ge)(*Si)SiHCl + *GeH₂", "notation": "A star marks an atom that is bound to the rest of the solid, a dot a dangling bond, and (g) one molecule or atom in the gas.", "surface": "Si₀.₅Ge₀.₅(100)-(2×1), with one H on each dimer atom.", "molecules": ["HCl, hydrogen chloride"], "series": [{"series": "A molecule breaks one of a surface atom's bonds (the proton's relay: none; the surface: Si₀.₅Ge₀.₅(100)-(2×1), with one H on each dimer atom; the site: 2; the bond: to *GeH (a dimer bond); the atom's end groups: H; the atom's bonds to the solid: 3)", "what_changes": "the etchant", "here": "HCl"}, {"series": "A molecule breaks one of a surface atom's bonds (the etchant: HCl; the proton's relay: none; the surface: Si₀.₅Ge₀.₅(100)-(2×1), with one H on each dimer atom; the site: 2; the atom's end groups: H; the atom's bonds to the solid: 3; the kind of bond: one to the solid)", "what_changes": "the bond", "here": "to *GeH (a dimer bond)"}, {"series": "A molecule breaks one of a surface atom's bonds (the etchant: HCl; the proton's relay: none; the atom's end groups: H; the atom's bonds to the solid: 3; the kind of bond: one to the solid)", "what_changes": "the surface and its site, and where an atom has unlike bonds the one that breaks", "here": "Si₀.₅Ge₀.₅(100)-(2×1), with one H on each dimer atom; site 2; (*Ge)(*GeH)(*Si)SiH; bond to *GeH (a dimer bond)"}], "method": {"slab": "The slab was cut from the bulk crystal, with 7 atomic layers and an H-capped back. The lowest 2 layers and their H are held. For this record DFT relaxed all but the 32 held atoms of the slab's 80 (Ge₂₈Si₂₈H₂₄), in a periodic cell of 11.07 by 11.07 Å at 90° (1.22 nm²) that is 25 Å high.", "dft": "Plane-wave PAW DFT, with a cutoff of 510 eV (around which the plane waves fade out), a 2×2 mesh of k-points shifted from Γ by 0.5 and 0.5 of a step, Gaussian smearing of 0.01 eV and a dipole correction. Each gas is one molecule in a box, at the same cutoff. Structures were converged on r²SCAN+rVV10's own forces, to 0.03 eV/Å unless a doubt says otherwise, by our optimiser, in which a learned potential only chooses the next point. Each energy is then a single point with a search for lower electronic states, magnetic ones included. The values in HSE06-D3(BJ), rev-vdW-DF2, RPBE and ωB97M-V are such single points on r²SCAN+rVV10's structures, and not those methods' own minima or saddles. RPBE has no dispersion term, so can put a state that dispersion binds, as it does a large adsorbed molecule, far too high.", "search": "Paths were searched with the potential PET-MAD (PET-MAD-S 1.6, learned from r²SCAN without spin), with D3(BJ) added. From 1 choice of reacting atoms it relaxed 323 poses with the bonds half made, tried to climb from 41 of them to saddles, and drove the bonds from 30 other starts, and found 11 paths, repeats included. 3 of the lowest paths were then tried in DFT. A path, or another reaction altogether, may exist. Beside those counts, a second search from 39 new starts, with another learned potential, offered DFT one further path.", "zero_point_terms": "They are harmonic, from the vibrations of 10 atoms at and around the reacting bonds, with all the others held.", "warnings": "The optimiser's points go through the program's interface for dynamics, which can warn of a trajectory's energy whenever the search jumps to an unrelated structure. A real change of electronic state at a given structure shows against its single point, and is then listed as a doubt."}, "known_errors": ["Where 17 saddles from the same search were set against experiments, mostly for small molecules on silicon and metals, r²SCAN+rVV10's energy from the gas was off by 0.38 eV on average (70% of their mean size), and too low in 16. Against seven measured activation energies of eliminations from silanes, halodisilanes and germanes in the gas, r²SCAN+rVV10 with zero-point terms was off by 0.18 eV on average (8%), and missed our mark on the changes between like reactions (0.28 eV off, or about 100% of their mean size). On those molecules ωB97M-V (7%) and CCSD(T) (5%) met our marks. The highest step of one atom's removal didn't predict the measured activation energies of eight whole etches of Si and SiO₂, and missed our mark. Three of those, all by halogens or their atoms, had a stage for which no path to a stable product was found, and the other five were off by 0.8 eV on average (about 80%).", "In a random 44 steps with a whole barrier, a harder search from another seed moved that by a mean 0.04 eV (3%), and lowered no highest saddle by over 0.05 eV, but in two it found only a barrier 0.3 or 0.5 eV (5 or 48%) higher. Of eight with a partial or stray path, it lowered one by 1.05 eV (75% of those barriers' mean). Of 11 with no barrier, it gave a saddle in one. ", "Energies are electronic ones, extrapolated to no smearing, with no zero-point, thermal or entropy terms and no spin–orbit coupling. They hold for this slab and coverage, and the slab's size wasn't varied for this case."], "doubts": ["The alloy is one random arrangement, with each layer half Ge and every dimer Si–Ge, whereas Ge gathers at a real face."], "reacting_bonds": {"mechanism_searched": "The reacting Si atom gains Cl, and the Ge atom from which it parts gains H.", "where_the_product's_search_began": "directly", "bonds_to_form": ["Si49–Cl81", "Ge52–H82"], "bonds_to_break": ["Cl81–H82", "Si49–Ge52"]}, "outcome": "No path for this step was found, so the barrier is unknown. The search ended thus: “It reacted in another way first.” The product is the lowest that a separate search with the potential found, relaxed by DFT.", "values": [{"quantity": "barrier", "definition": "No path was found.", "eV": null}, {"quantity": "adsorption energy", "definition": "The energy of the adsorbed complex less that of the reactants apart. It's negative where the gas binds, before it reacts. Only places near the reacting sites were searched.", "eV": {"r²SCAN+rVV10": -0.16, "HSE06-D3(BJ)": -0.2, "rev-vdW-DF2": -0.15, "RPBE": 0.08, "ωB97M-V": -0.17}, "agreement": "The slab's 4 methods with dispersion agree on the sign, and span 0.05 eV, or 31% of r²SCAN+rVV10's value. RPBE, without dispersion, has the opposite sign to r²SCAN+rVV10.", "zero_point_term_to_add_eV": {"r²SCAN+rVV10": 0.03}}, {"quantity": "reaction energy", "definition": "The energy of the surface after the step less that of the reactants apart. It's negative where the step releases energy.", "eV": {"r²SCAN+rVV10": -0.89, "HSE06-D3(BJ)": -0.89, "rev-vdW-DF2": -0.81, "RPBE": -0.38, "ωB97M-V": -0.96}, "agreement": "The slab's 4 methods with dispersion agree on the sign, and span 0.15 eV, or 17% of r²SCAN+rVV10's value. RPBE, without dispersion, has the same sign as r²SCAN+rVV10.", "zero_point_term_to_add_eV": {"r²SCAN+rVV10": 0.06}}], "states": {"about": "All of these are r²SCAN+rVV10's, unless a key names another method. An atom's number is its place in the cell, and a bonded neighbour is any atom within about 1.3 times the sum of the covalent radii, which at a saddle can be a mere contact. Energies count from the surface before the step, with any arriving gas far away. Stiff vibrations are the harmonic ones above 1300 cm⁻¹, of the atoms around the reacting bonds alone. Bader's charges are left out where their basins were doubtful, and on a slab with covalent bonds between like atoms, where their signs can mislead. Löwdin's are on another scale, and are too positive by the electrons that their orbitals miss, as their mean shows. A slab's gap and edges are those of the whole thin slab at its k-points, surface states and underside included, so they aren't the material's own. Those points omit Γ, so they can overstate even the slab's gap, and serve only to compare states. Where a molecule has no bound empty level, its LUMO is a state of its box. The dipole is the whole cell's, and is positive where its positive end is on top.", "in_order": [{"state": "the surface before the step", "is": "a minimum", "lengths_Å": {"Si49–Ge52": 2.45}, "stiff_vibrations_per_cm": [2055, 2159], "bonded_neighbours_Å": {"Si49": "H73 1.49, Si42 2.36, Ge41 2.40, Ge52 2.45", "Ge52": "H76 1.54, Ge44 2.44, Ge45 2.45, Si49 2.45"}, "loewdin_charges_e": {"Si49": 0.2, "Ge52": 0.08, "mean of all atoms": 0.03}, "gap_eV": {"r²SCAN+rVV10": 1.68, "HSE06-D3(BJ)": 2.07}, "band_edges_from_the_vacuum_eV": {"r²SCAN+rVV10": {"highest_filled": -5.06, "lowest_empty": -3.38}, "HSE06-D3(BJ)": {"highest_filled": -5.27, "lowest_empty": -3.2}}, "dipole_e_Å": 0.01}, {"state": "the arriving gas", "is": "a molecule of HCl", "lengths_Å": {"Cl81–H82": 1.28}, "stiff_vibrations_per_cm": [2972], "bonded_neighbours_Å": {"Cl81": "H82 1.28", "H82": "Cl81 1.28"}, "loewdin_charges_e": {"Cl81": -0.19, "H82": 0.28, "mean of all atoms": 0.05}, "homo_lumo_gap_eV": {"r²SCAN+rVV10": 7.77, "HSE06-D3(BJ)": 8.29}}, {"state": "the adsorbed complex", "is": "a minimum off the path, the lowest that was found with the gas whole, which may lie at another site", "energy_eV": -0.16, "lengths_Å": {"Cl81–H82": 1.29, "H82–H76": 1.9, "H82–Ge52": 2.88}, "stiff_vibrations_per_cm": [1970, 2170, 2815], "bonded_neighbours_Å": {"Ge52": "H76 1.55, Ge44 2.44, Ge45 2.44, Si49 2.45", "H76": "Ge52 1.55", "Cl81": "H82 1.29", "H82": "Cl81 1.29"}, "loewdin_charges_e": {"Ge52": 0.07, "H76": -0.05, "Cl81": -0.19, "H82": 0.26, "mean of all atoms": 0.03}, "gap_eV": {"r²SCAN+rVV10": 1.68, "HSE06-D3(BJ)": 2.07}, "dipole_e_Å": -0.1}, {"state": "the surface after the step", "is": "a minimum", "energy_eV": -0.89, "lengths_Å": {"Si49–Cl81": 2.07, "Ge52–H82": 1.52, "Cl81–H82": 2.74, "Si49–Ge52": 4.44}, "stiff_vibrations_per_cm": [2069, 2141, 2163], "bonded_neighbours_Å": {"Si49": "H73 1.49, Cl81 2.07, Si42 2.36, Ge41 2.39", "Ge52": "H82 1.52, H76 1.54, Ge44 2.43, Ge45 2.43", "Cl81": "Si49 2.07", "H82": "Ge52 1.52"}, "loewdin_charges_e": {"Si49": 0.51, "Ge52": 0.18, "Cl81": -0.24, "H82": -0.01, "mean of all atoms": 0.03}, "gap_eV": {"r²SCAN+rVV10": 1.72, "HSE06-D3(BJ)": 2.12}, "band_edges_from_the_vacuum_eV": {"r²SCAN+rVV10": {"highest_filled": -5.22, "lowest_empty": -3.5}, "HSE06-D3(BJ)": {"highest_filled": -5.44, "lowest_empty": -3.32}}, "dipole_e_Å": -0.1}]}, "structures": {"about": "Positions in Å of the reacting groups and the atoms that hold them, with the vacuum along +z. The minima and saddles are r²SCAN+rVV10's. The slab is periodic in its plane, so two bonded atoms may be printed a cell apart.", "the surface before the step": "Ge41 4.23 4.08 13.94; Si42 6.99 6.84 13.84; Ge44 6.83 1.44 13.93; Ge45 9.63 4.24 13.85; Si49 6.06 5.08 15.11; Ge52 7.78 3.32 15.16; H73 5.72 5.49 16.50; H76 8.18 2.98 16.60", "the surface after the step": "Ge41 4.18 4.09 13.95; Si42 6.97 6.89 13.85; Ge44 6.86 1.39 13.94; Ge45 9.67 4.20 13.86; Si49 5.35 5.80 15.16; Ge52 8.46 2.64 15.27; H73 4.31 6.83 15.44; H76 9.50 1.61 15.75; Cl81 6.00 5.23 17.05; H82 7.87 3.30 16.51"}, "run_times": ["search for the step's paths with the learned potential PET-MAD and D3(BJ), 2 runs (82 atoms): 1,492 to 4,749 s each on 16 vCPUs (AMD EPYC).", "starts for a second search with the learned potential PET-MAD and D3(BJ), 2 runs (82 atoms): 228 to 255 s each on 8 vCPUs (AMD EPYC, Intel Xeon).", "searches for saddles and their ends with a learned potential, and not DFT, 2 runs (82 atoms): 32 to 63 s each on one shared H100.", "single points on a second search's paths with the learned potential PET-MAD and D3(BJ), 2 runs (82 atoms): 15 to 28 s each on 4 vCPUs (AMD EPYC).", "r²SCAN+rVV10 relaxation, with the learned potential PET-MAD choosing the steps, 6 runs (80 to 82 atoms): 44 to 503 s each on 16 vCPUs (AMD EPYC, Intel Xeon).", "r²SCAN+rVV10 single point, with a search for lower electronic states, 6 runs (80 to 82 atoms): 83 to 206 s each on 16 vCPUs (AMD EPYC, Intel Xeon).", "r²SCAN+rVV10 relaxation of a molecule in the DFT code, with the learned potential PET-MAD choosing the steps (2 atoms): 11 s on 8 vCPUs (AMD EPYC).", "r²SCAN+rVV10 single point of a molecule in the DFT code, with a search for lower electronic states (2 atoms): 14 s on 8 vCPUs (AMD EPYC).", "r²SCAN+rVV10 search for saddles and their ends in the DFT code, with the learned potential PET-MAD choosing the steps, 2 runs (82 atoms): 3,269 to 6,286 s each on 16 vCPUs (AMD EPYC, Intel Xeon).", "search for the lowest product with the learned potential PET-MAD and D3(BJ) (82 atoms): 123 s on 16 vCPUs (AMD EPYC).", "rev-vdW-DF2 single point of a molecule in the DFT code, with a search for lower electronic states (2 atoms): 8 s on 8 vCPUs (AMD EPYC).", "RPBE single point of a molecule in the DFT code, with a search for lower electronic states (2 atoms): 5 s on 8 vCPUs (AMD EPYC).", "HSE06-D3(BJ) single point of a molecule in the DFT code, with a search for lower electronic states (2 atoms): 11 s on 8 vCPUs (AMD EPYC).", "ωB97M-V single point of a molecule in the DFT code, with a search for lower electronic states (2 atoms): 29 s on 8 vCPUs (AMD EPYC).", "rev-vdW-DF2 single point, with a search for lower electronic states, 4 runs (80 to 82 atoms): 48 to 254 s each on 16 vCPUs (AMD EPYC, Intel Xeon, Intel Xeon 6975P-C).", "RPBE single point, with a search for lower electronic states, 4 runs (80 to 82 atoms): 60 to 119 s each on 16 vCPUs (AMD EPYC, Intel Xeon, Intel Xeon Platinum 8259CL).", "HSE06-D3(BJ) single point, with a search for lower electronic states (80 atoms): 19 s on one H200.", "ωB97M-V single point, with a search for lower electronic states (80 atoms): 37 s on one H200.", "HSE06-D3(BJ) single point, with a search for lower electronic states, 2 runs (82 atoms): 1,016 to 1,673 s each on 16 vCPUs (Intel Xeon).", "ωB97M-V single point, with a search for lower electronic states, 2 runs (82 atoms): 1,390 to 1,908 s each on 16 vCPUs (AMD EPYC).", "r²SCAN+rVV10 force constants by finite differences in the DFT code, 4 runs (80 to 82 atoms): 548 to 1,121 s each on 16 vCPUs (AMD EPYC, Intel Xeon, Intel Xeon Platinum 8488C).", "r²SCAN+rVV10 force constants by finite differences in the DFT code (2 atoms): 21 s on 8 vCPUs (AMD EPYC).", "HSE06-D3(BJ) single point, with a search for lower electronic states (82 atoms): 19 s on one H100.", "ωB97M-V single point, with a search for lower electronic states (82 atoms): 46 s on one H100."]}